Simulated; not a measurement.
{"formula": "NiRh2Pd", "space_group": "P4/mmm", "property": "plasma frequency and Fermi velocity", "method": {"name": "r²SCAN", "program": "The DFT code and BoltzTraP2 26.3.1", "known_error": "In our tests on 28 metals, its plasma frequencies missed the measured ones by 13% in the median and were mostly too high, most of all in the magnets Fe and FeSn, at 1.7 and 2.6 times the measured."}, "notes": ["BoltzTraP2 interpolated the bands from 819 irreducible k-points. The sums over the Fermi surface are at 300 K, without spin–orbit coupling. The plasma frequency is Drude's, unscreened. All electrons are taken to have one mean free path λ, which isn't calculated. Correlations that make electrons heavier are left out.", "These are the figures of the magnetic order that is given, and can change much with that order.", "The remaining notes are on the crystal's structure and ground state.", "r²SCAN can give a metal moments that are too large, or that the real one lacks, and can choose the wrong order."], "caution": "The crystal's structure or ground state is in some doubt; see the notes after the results.", "values": {"plasma_frequency_eV": 7.08, "rms_fermi_velocity_1e5_m_per_s": 4.75, "resistivity_times_mean_free_path_1e-16_ohm_m2": 5.52, "lowest_plasma_frequency_eV": 6.49, "highest_plasma_frequency_eV": 7.36, "resistivity_times_mean_free_path_along_best_axis_1e-16_ohm_m2": 5.07, "resistivity_times_mean_free_path_along_worst_axis_1e-16_ohm_m2": 6.71, "spin_polarisation_of_current_percent": 9}, "structure": {"cell": {"a": 2.666, "c": 7.589}, "sites": [["Ni", "1a", 0, 0, 0], ["Rh", "2h", 0.5, 0.5, 0.233], ["Pd", "1b", 0, 0, 0.5]], "relaxed_in": "r²SCAN", "starting_structure": "a calculated one from the Alexandria database"}, "ground_state": {"method": "r²SCAN", "program": "dft", "energy_above_hull_meV_per_atom": 75, "magnetic_order": "ferromagnetic", "kind_of_order_is_decided_in_this_method": false}, "notes_on_the_results": {"notes": ["The plasma frequency is 7.36 eV in the ab plane and 6.49 along c, with a root mean square of 7.08.", "The resistivity times λ is 5.07 × 10⁻¹⁶ Ω m² in the ab plane and 6.71 along c, with a harmonic mean of 5.52.", "The mean plasma frequency is 5.22 eV for the majority spin and 4.79 eV for the minority spin, which add in squares. In these sums the two spins have 0.33 and 0.82 states per eV and atom, with root-mean-square velocities of 6.52 and 3.81 × 10⁵ m/s. With one relaxation time, the current's spin polarisation is 9%, in favour of the majority spin.", "The remaining notes are on the crystal's structure and ground state.", "The magnetic order is undecided, since the lowest states are too close to rank with confidence.", "The ground state leaves out spin–orbit coupling, which is strong on Rh, and can change or remove the moments, and with them the order and any gap."]}, "run_times": {"this_property": ["r²SCAN single point with band energies, 5 runs (4 atoms, 3,888 k-points, spin-polarised): from 11 s (bands at 320 k-points) to 26 s (bands at 819 k-points) on 16 vCPUs, summing to 98 s.", "BoltzTraP2, band interpolation and Boltzmann transport, 3 runs (4 atoms, 19 bands): from 36 s (140 irreducible k-points) to 57 s (819 irreducible k-points) on 4 vCPUs (Intel Xeon), summing to 2.3 min.", "Together these used 35 vCPU-minutes."]}}